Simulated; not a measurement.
{"formula": "Y2Pd4CuP3", "space_group": "P-4m2", "property": "electric field gradients and quadrupole couplings", "method": {"name": "r²SCAN", "program": "dft", "known_error": "In our tests on 74 crystals, 83 quadrupole couplings of various elements lay typically 10% from the measured ones, and within 25% four times in five, though small ones can be far off."}, "notes": ["The gradients are for atoms at rest. Vzz is the tensor's principal value of largest size. A coupling is the size of eQVzz/h, for the isotope's tabulated quadrupole moment Q (Stone, IAEA, INDC(NDS)-0833, 2021). A site's number counts its element's sites in the structure's order."], "caution": "Some of these results are doubtful; see the notes after them.", "structure": {"cell": {"a": 4.112, "c": 9.899}, "sites": [["Y", "2g", 0, 0.5, 0.246], ["Pd", "1a", 0, 0, 0], ["Pd", "1b", 0.5, 0.5, 0], ["Pd", "2g", 0, 0.5, 0.6287], ["Cu", "1c", 0.5, 0.5, 0.5], ["P", "1d", 0, 0, 0.5], ["P", "2g", 0, 0.5, 0.8609]], "relaxed_in": "r²SCAN", "starting_structure": "a guess, made by putting other elements into a known structure and scaling its cell"}, "values": {"sites": {"Y": {"Vzz_1e21_V_per_m2": -1.82, "asymmetry": 0.32}, "Pd1": {"Vzz_1e21_V_per_m2": null}, "Pd2": {"Vzz_1e21_V_per_m2": null}, "Pd3": {"Vzz_1e21_V_per_m2": null}, "Cu": {"Vzz_1e21_V_per_m2": 1.99, "asymmetry": 0.0, "Vzz_axis": "along c", "isotope": "63Cu", "quadrupole_coupling_size_MHz": 10.6, "highest_NQR_line_MHz": 5.3}, "P1": {"Vzz_1e21_V_per_m2": -0.34, "asymmetry": 0.0}, "P2": {"Vzz_1e21_V_per_m2": -1.46, "asymmetry": 0.15}}}, "ground_state": {"method": "r²SCAN", "program": "dft", "energy_above_hull_meV_per_atom": 107, "magnetic_order": "none"}, "notes_on_the_results": {"notes": ["In 10²¹ V/m², Vzz comes out as +2.18 (asymmetry 0.00) at Pd1, +1.11 (asymmetry 0.00) at Pd2 and +5.06 (asymmetry 0.40) at Pd3. That isn't given as a value, since it's what is left of large parts that cancel, on which our codes have disagreed.", "By Löwdin's projections, Cu's d orbitals hold 9.78 electrons, and dxy + dx²−y² − (dxz + dyz)/2 − dz² is +0.01, with z along the axis of Vzz. These counts move charge from anions to cations, so they compare only between sites with like neighbours, and to about 0.03 electron. A positive imbalance makes Vzz more positive, but uneven p orbitals, which aren't counted, often outweigh it.", "At Y, P1 and P2, a coarser mesh of k-points may change the gradient by up to a quarter, or by 0.04 × 10²¹ V/m² where it is small."]}, "run_times": {"this_property": ["r²SCAN single point with electric field gradients (10 atoms, 2,352 k-points): 24 s on 16 vCPUs (AMD EPYC).", "r²SCAN single point with electric field gradients (10 atoms, 1,152 k-points): 56 s on 4 vCPUs (AMD EPYC).", "r²SCAN single point (10 atoms, 576 k-points): 46 s on 4 vCPUs (AMD EPYC).", "Together these used 13 vCPU-minutes."]}}